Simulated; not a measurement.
{"formula": "C8H8Cl4N4Pt", "space_group": "Cmce", "property": "orbital make-up of the electronic states", "method": {"name": "r²SCAN+rVV10, with Löwdin's projections of the states", "program": "our DFT code", "known_error": "In our tests on 61 crystals, our DFT code and VASP agreed within 0.05 eV on a centre and 1 point on a share nine times in ten, but another choice of orbitals often changes a share by 10 to 60% of itself, and typically moves a centre by 0.1 eV, or by 0.3 for an early metal's d and 0.7 for a metal's p."}, "notes": ["Our DFT code projects the states on free atoms' orbitals, made orthogonal by Löwdin's method, and our own script averages over energy, so counts and shares are approximate.", "A shell's centre is the mean energy of the middle 80% of its filled states, over all its element's atoms, and its marks are the means around their 10% and 90% points. Its count includes its share of the bonds, so a formally empty shell has one too.", "Energies are from the valence-band top, and states are counted down to −12 eV. A shell may have gaps between its marks, so its centre is a mean and needn't be a level. Weight in a distant band can pull a mark far out, and the centre too.", "The shares of the highest filled and the lowest empty state are means over any states that are degenerate with them. Those within 0.3 eV can differ, since a flatter band nearby can outweigh that state.", "The rest of the states lies in shells that aren't named, such as most elements' outer s, or in no orbital, as between the atoms. Most metals' empty p shells aren't projected on, so their neighbours' counts and shares take in part of that weight.", "These states are calculated without spin–orbit coupling, which would split Pt 5d.", "The remaining notes are on the crystal's structure and ground state.", "In a crystal of molecules, the gap in r²SCAN+rVV10 was typically 35 to 45% narrower than by G₀W₀ in our tests."], "caution": "Some of these results are doubtful; see the notes after them.", "structure": {"cell": {"a": 7.085, "b": 14.364, "c": 11.893}, "sites": [["Pt", "4a", 0, 0, 0], ["C", "8f", 0, 0.0508, 0.7614], ["C", "8f", 0, 0.1085, 0.6679], ["C", "8f", 0, 0.1806, 0.8763], ["C", "8f", 0, 0.2358, 0.7803], ["N", "8f", 0, 0.0877, 0.8647], ["N", "8f", 0, 0.2009, 0.6767], ["H", "8f", 0, 0.0239, 0.2459], ["H", "8f", 0, 0.0781, 0.5846], ["H", "8f", 0, 0.189, 0.2884], ["H", "8f", 0, 0.2092, 0.9606], ["Cl", "16g", 0.2326, 0.091, 0.084]], "relaxed_in": "r²SCAN+rVV10", "starting_structure": "a measured one from the Crystallography Open Database"}, "values": {"filled_shells": {"Pt 5d": {"electrons_per_atom": 8.0, "centre_eV": -3.57, "lower_mark_eV": -6.0, "upper_mark_eV": -0.4}, "C 2p": {"electrons_per_atom": 2.8, "centre_eV": -5.21, "lower_mark_eV": -10.3, "upper_mark_eV": -1.0}, "N 2p": {"electrons_per_atom": 3.5, "centre_eV": -4.72, "lower_mark_eV": -10.3, "upper_mark_eV": -0.5}, "H 1s": {"electrons_per_atom": 0.7, "centre_eV": -5.83, "lower_mark_eV": -10.1, "upper_mark_eV": -3.2}, "Cl 3p": {"electrons_per_atom": 5.4, "centre_eV": -1.45, "lower_mark_eV": -4.3, "upper_mark_eV": -0.3}}, "shares_within_0.3_eV_of_the_valence_band_top_percent": {"Cl 3p": 58, "N 2p": 16, "Pt 5d": 12, "C 2p": 8, "H 1s": 2, "the rest": 5}, "shares_within_0.3_eV_of_the_conduction_band_bottom_percent": {"Cl 3p": 54, "Pt 5d": 36, "C 2p": 3, "N 2p": 2, "the rest": 5}, "shares_of_the_highest_filled_state_percent": {"Cl 3p": 48, "N 2p": 20, "Pt 5d": 18, "C 2p": 7, "H 1s": 2, "the rest": 6}, "shares_of_the_lowest_empty_state_percent": {"Cl 3p": 55, "Pt 5d": 37, "C 2p": 1, "H 1s": 1, "the rest": 6}}, "ground_state": {"method": "r²SCAN+rVV10", "program": "our DFT code", "energy_above_hull_meV_per_atom": 268, "magnetic_order": "none"}, "notes_on_the_results": {"notes": ["What a shell has below the lowest energy that is counted, as in the 2s bands of N, O and F, is left out, so its count can be short. That limit may run through a band here, so the marks and centres of C 2p, N 2p and H 1s may depend on it."]}, "run_times": {"this_property": ["Our DFT code, r²SCAN+rVV10 single point with density of states (50 atoms, 48 k-points, 405-point k-mesh for the density of states): 1.9 min on 16 vCPUs (Intel Xeon)."]}}